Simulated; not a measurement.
{"formula": "BaNi4Ga6", "space_group": "P-6m2", "property": "orbital make-up of the electronic states", "method": {"name": "r²SCAN, with Löwdin's projections of the states", "program": "our DFT code", "known_error": "In our tests on 61 crystals, our DFT code and VASP agreed within 0.05 eV on a centre and 1 point on a share nine times in ten, but another choice of orbitals often changes a share by 10 to 60% of itself, and typically moves a centre by 0.1 eV, or by 0.3 for an early metal's d and 0.7 for a metal's p."}, "notes": ["Our DFT code projects the states on free atoms' orbitals, made orthogonal by Löwdin's method, and our own script averages over energy, so counts and shares are approximate.", "A shell's centre is the mean energy of the middle 80% of its filled states, over all its element's atoms, and its marks are the means around their 10% and 90% points. Its count includes its share of the bonds, so a formally empty shell has one too.", "Energies are from the Fermi level, and states are counted down to −12 eV, or −17 for Ba 5p, Ga 4s and Ga 4p. A shell may have gaps between its marks, so its centre is a mean and needn't be a level. Weight in a distant band can pull a mark far out, and the centre too.", "Densities of states are of both spins, and are converged to about 5%, except beside narrow peaks and in dips. Those at the Fermi level are averaged over about 0.1 eV, so beside a steep edge they take in its tail.", "The rest of the states lies in shells that aren't named, such as most elements' outer s, or in no orbital, as between the atoms. Most metals' empty p shells aren't projected on, so their neighbours' counts and shares take in part of that weight.", "The empty d shell of Ba is projected on for the shares, and not for the counts.", "The d shell of Ba is wide enough to take in part of the neighbours' states, so its weight at the Fermi level can be too high.", "These states are calculated without spin–orbit coupling, which would split Ba 5p."], "values": {"filled_shells": {"Ba 5p": {"electrons_per_atom": 5.9, "centre_eV": -13.01, "lower_mark_eV": -13.3, "upper_mark_eV": -10.3}, "Ni 3d": {"electrons_per_atom": 8.9, "centre_eV": -1.87, "lower_mark_eV": -3.2, "upper_mark_eV": -0.9}, "Ga 4s": {"electrons_per_atom": 1.2, "centre_eV": -6.31, "lower_mark_eV": -9.9, "upper_mark_eV": -2.1}, "Ga 4p": {"electrons_per_atom": 2.3, "centre_eV": -3.7, "lower_mark_eV": -9.0, "upper_mark_eV": -0.7}}, "states_at_the_fermi_level_per_eV_per_atom": 0.35, "mean_states_per_eV_per_atom_in_ranges_from_the_fermi_level": {"−1.5 to 0 eV": 1.06, "−0.3 to 0 eV": 0.35, "0 to 0.3 eV": 0.41, "0 to 1.5 eV": 0.33}, "shares_at_the_fermi_level_percent": {"Ni 3d": 46, "Ga 4p": 33, "Ga 4s": 8, "Ba 5d": 7, "the rest": 6}, "states_at_the_fermi_level_per_eV_per_atom_of_its_element": {"Ba 5d": 0.28, "Ni 3d": 0.45, "Ga 4s": 0.05, "Ga 4p": 0.21}}, "structure": {"cell": {"a": 7.045, "c": 4.007}, "sites": [["Ba", "1a", 0, 0, 0], ["Ni", "1c", "1/3", "2/3", 0], ["Ni", "3k", 0.7838, 0.2162, 0.5], ["Ga", "3j", 0.5345, 0.4655, 0], ["Ga", "3k", 0.2044, 0.7956, 0.5]], "relaxed_in": "r²SCAN", "starting_structure": "a calculated one from the Alexandria database"}, "ground_state": {"method": "r²SCAN", "program": "our DFT code", "energy_above_hull_meV_per_atom": 114, "magnetic_order": "none"}, "notes_on_the_results": {"notes": ["Within 1.5 eV of the Fermi level the density of states, per eV and atom and averaged over about 0.1 eV, is highest (2.65) at −1.35 eV. It stays above half of that from −1.68 to −1.07 eV, which reaches beyond those 1.5 eV. Within 1.5 eV of the Fermi level it is lowest (0.25) at +1.05 eV."]}, "run_times": {"this_property": ["Our DFT code, r²SCAN single point with density of states, 2 runs (11 atoms, 324 k-points, 1,936-point k-mesh for the density of states): 43 to 48 s each on 16 vCPUs (Intel Xeon).", "Of these, the runs added for the analysis of the shells (methods run: r²SCAN) used 13 vCPU-minutes.", "Of these, the runs added for the analysis of the Fermi level (methods run: r²SCAN) used 11 vCPU-minutes.", "A calculation may also rest on runs that weren't added for it."]}}